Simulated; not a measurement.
{"formula": "Cs2PtF5", "space_group": "P4/mmm", "property": "magnetic ground state among collinear orders", "method": {"name": "r²SCAN", "program": "dft", "known_error": "On insulators without a U in our tests, it told rightly whether a magnet has a net moment or is an antiferromagnet in 124 of 135, missed measured ordered moments by 0.4 μB on average, and gave an order to 9 of 22 that really have none. Its competing phases and elements may have used any of our builds. Put on one zero, their energies agreed within 0.13 meV per atom in nine of ten, but about one magnetic run in fifty ended in another state."}, "notes": ["The moments are spins alone, and a site's is that within a sphere whose radius is about 0.4 of its atom's shortest bond."], "caution": "Some of these results are doubtful; see the notes after them.", "structure": {"cell": {"a": 6.34, "c": 4.443}, "sites": [["Cs", "2e", 0, 0.5, 0.5], ["Pt", "1a", 0, 0, 0], ["F", "1b", 0, 0, 0.5], ["F", "4j", 0.221, 0.221, 0]], "relaxed_in": "r²SCAN", "starting_structure": "a calculated one from the Alexandria database"}, "values": {"magnetic_order": "antiferromagnetic", "kind_of_order_is_decided_in_this_method": true, "net_moment_μB_per_formula_unit": 0.0, "site_moments_μB": {"Pt": [0.34, -0.34]}, "list_of_orders": [{"order": "the ground state's order (spins opposed in all of the Pt–Pt pairs at 4.43 Å and half at 6.35 Å)", "energy_meV_per_magnetic_atom": -80}, {"order": "spins opposed in all of the Pt–Pt pairs at 4.43 Å and all at 6.35 Å", "energy_meV_per_magnetic_atom": -77}, {"order": "spins opposed in all of the Pt–Pt pairs at 4.43 Å and none at 6.35 Å", "energy_meV_per_magnetic_atom": -77}, {"order": "parallel spins (0.1 μB on Pt)", "energy_meV_per_magnetic_atom": -27}, {"order": "no moments", "energy_meV_per_magnetic_atom": 0}]}, "ground_state": {"method": "r²SCAN", "program": "dft", "energy_above_hull_meV_per_atom": 68}, "notes_on_the_results": {"notes": ["By their coarse meshes of k-points, the list's energies can be several meV off.", "Spins are opposed in all of the Pt–Pt pairs at 4.44 Å and in half at 6.34 Å. The spins form alternating (101) layers, 3.6 Å apart. The pairs that F bridges at over 140° are Pt–F–Pt at 4.44 Å (180°), all opposed.", "This is the lowest state found from seven collinear starts. The list's distances and energies, per Pt, are from rougher runs with fewer k-points, on the structure relaxed from parallel spins. With the two compared states relaxed and with the full k-points, this state lies 34 meV per Pt below the state without moments. In the list, the states at −27 and 0 are metals.", "Its bands and formation energy have no values with spin–orbit coupling, since the further runs for that didn't find the crystal's gap again, even without the coupling.", "The sizes of their spin moments in μB with the coupling, and in brackets without it, are: Pt 0.24 (0.29).", "Without a U, the gap in r²SCAN of a compound with moments on an open d shell can be several times too narrow.", "The ground state leaves out spin–orbit coupling, which is strong on Pt, and can change or remove the moments, and with them the order and any gap."]}}